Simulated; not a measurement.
{"formula": "C8H6BrNS2", "space_group": "P2_1", "property": "spin–orbit splittings at the band edges", "method": {"name": "r²SCAN with spin–orbit coupling", "program": "dft", "known_error": "In our tests on 11 semiconductors with no atom heavier than tellurium, r²SCAN's split-off energies were typically 5% under the measured ones (in Carrier and Wei, arXiv:cond-mat/0403409), while its gaps are usually too narrow, and its spin splittings have had only one test against measurement (Sakano et al., arXiv:1205.3005)."}, "notes": ["The bands, and so the gap, were made self-consistent with spin–orbit coupling, with no atom moved.", "Coordinates of k are in the reciprocal axes of the conventional cell.", "The remaining notes are on the crystal's structure and ground state.", "In a crystal of molecules, the gap in r²SCAN+rVV10 was typically 35 to 45% narrower than by G₀W₀ in our tests."], "structure": {"cell": {"a": 9.74, "b": 3.893, "c": 11.563, "beta": 96.32}, "sites": [["C", "2a", 0.1038, 0, 0.3446], ["C", "2a", 0.1226, 0.0817, 0.8932], ["C", "2a", 0.1416, 0.9228, 0.4609], ["C", "2a", 0.1916, 0.9095, 0.262], ["C", "2a", 0.2658, 0.7528, 0.4938], ["C", "2a", 0.2705, 0.862, 0.0918], ["C", "2a", 0.3177, 0.7424, 0.299], ["C", "2a", 0.3565, 0.6603, 0.4149], ["H", "2a", 0.0076, 0.1325, 0.3177], ["H", "2a", 0.0403, 0.8937, 0.8974], ["H", "2a", 0.0755, 0.9963, 0.5262], ["H", "2a", 0.1031, 0.3089, 0.9435], ["H", "2a", 0.1307, 0.1535, 0.8031], ["H", "2a", 0.4521, 0.527, 0.4421], ["N", "2a", 0.1679, 0.9734, 0.1443], ["S", "2a", 0.2882, 0.9009, 0.9453], ["S", "2a", 0.407, 0.6656, 0.1804], ["Br", "2a", 0.3126, 0.6366, 0.6532]], "relaxed_in": "r²SCAN+rVV10", "starting_structure": "a measured one from the Crystallography Open Database"}, "values": {"r²SCAN_gap_without_the_coupling_eV": 3.07, "r²SCAN_gap_with_the_coupling_eV": 3.06, "valence_top_at": "near k = (0.08, 0, 0.25)", "conduction_bottom_at": "near k = (0, 0.48, 0.5)", "valence_spin_splitting_meV": 6, "conduction_spin_splitting_meV": 2}, "ground_state": {"method": "r²SCAN+rVV10", "program": "dft", "energy_above_hull_meV_per_atom": 262, "magnetic_order": "none"}, "notes_on_the_results": {"notes": ["Without the coupling, neither edge is a threefold level that lies clear of the other bands, so no split-off energy is given.", "Spins at the valence edge: the band's two branches lie 5.6 meV apart. The edge lies 0.141 Å⁻¹ from the zone-boundary point k = (0, 0, 0.5), where time reversal makes them meet, and 7.1 meV higher than the band there. That is more than the splitting, so the edge has been moved by something else, and no linear coefficient describes it.", "Spins at the conduction edge: the band's two branches lie 2.2 meV apart. The edge lies 0.034 Å⁻¹ from the zone-boundary point k = (0, 0.5, 0.5), where time reversal makes them meet, and 1.7 meV lower than the band there. At that point the level is fourfold, or nearly, so no one linear coefficient describes it. In the directions that were tried, a step of 0.004 Å⁻¹ parts the two levels nearest the gap as an α of up to 0.10 eV Å would, which doesn't count."]}, "run_times": {"this_property": ["r²SCAN single point (36 atoms, 24 k-points): 15 s on 4 vCPUs (AMD EPYC).", "r²SCAN single point (36 atoms, 96 k-points): 13 s on 16 vCPUs (AMD EPYC).", "r²SCAN single point with band energies, 3 runs (36 atoms, 24 k-points): from 10 s (bands at 10 k-points) to 15 s (bands at 41 k-points) on 16 vCPUs, summing to 40 s.", "r²SCAN+SOC single point with band energies (36 atoms, 24 k-points, with a search for the band edges over many further k-points): 99 s on 16 vCPUs (AMD EPYC).", "Together these used 42 vCPU-minutes."]}}